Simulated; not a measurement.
{"material": "amorphous SiO₂/largely crystalline HfO₂ with an oxide layer of 50% Dy and 50% Gd", "family": "dipole layers between amorphous silica and largely crystalline hafnia", "design": {"dopant": "Dy", "codopant": "Gd", "share": 50}, "added_cations_1e14_per_cm2": {"Dy": 3.63, "Gd": 3.63}, "method": "Learned potentials made this structure. NEP89 quenched the two films, and PET-MAD relaxed them, and then, with every mass set to 25 u, melted the middle of the stack at 5000 K, held it at 3200 K for 4.5 ps, cooled it to 1400 K in 9 ps and then to 100 K, and relaxed it. r²SCAN in VASP at 420 eV (PAW, Γ point, dipole correction) then relaxed it for up to 12 steps, towards 0.12 eV/Å. Atoms tagged 0 stayed where the potentials put them, and those tagged 2 moved as one body. A threshold shift is the vacuum step of a blank, which is the same stack with a layer of HfO₂, less this stack's. The learned potential is poor for open 4f shells, so it melted Y in place of Dy, and only the DFT relaxation tells the two apart. There Dy is trivalent, with its 4f electrons held in the core, so their levels are left out of the gap. The learned potential is poor for open 4f shells, so it melted Y in place of Gd, and only the DFT relaxation tells the two apart. There Gd is trivalent, with its 4f electrons held in the core, so their levels are left out of the gap. Our DFT code has no PAW file of Eu, Gd or Yb with 4f in the core, so VASP calculated these cells. The undoped ones are our DFT code's.", "check_against_measurements": "This method missed its check: for six elements, differences between mean shifts were 0.32 V off, where 0.25 was allowed and predicting no change gives 0.44. That supports a large change's direction, and not its size. The other quantities are unchecked. Measured with Dy alone, in other stacks: about −0.25 V from a 1 nm cap, of which an unknown share reached the interface (Van Elshocht et al., Journal of Vacuum Science and Technology B 27, 209, 2009). Measured with Gd alone, in other stacks: about −0.35 V from a cap of unknown dose, though +0.11 V without the gate's silicon overlayer (Caraveo-Frescas et al., Applied Physics Letters, 2012).", "limits": "There is no silicon channel, gate metal or fixed charge, and the layer was put at the interface by hand. The potentials have no explicit long-range electrostatics. PET-MAD's energies favour large dipoles more than r²SCAN's do, so it probably exaggerates differences between layers. The slab's free faces can set its gap. The melt's height is fixed by an assumed volume for each oxide, which the added thickness mostly repeats.", "note": "This is one small glass. Its step scatters from glass to glass by 0.6 to 1.2 V, depending on the layer, so only the mean of many is a prediction. A state's shares are of its weight inside VASP's PAW spheres, and another division would give other shares.", "caution": "Some of these results are doubtful; see the notes after them.", "zero_of_the_shifts": "The blank only adds HfO₂ to HfO₂, which should shift nothing, yet its vacuum step lies 0.26 ± 0.05 V from that of the stack with no layer, for an unknown cause. So the zero of these shifts is unsure by about that much, and those from the blank were mostly more negative than the measured ones.", "threshold_shift_of_all_cells_V": {"mean": -0.397, "standard_error": 0.07, "cells": 128, "mean_from_the_stack_with_no_layer": -0.133}, "r2SCAN": {"vacuum_step_hafnia_less_silica_eV": -0.883, "slab_gap_eV": 4.172, "highest_filled_state_shares": {"Si": 0.0, "O": 0.92, "Hf": 0.07, "Gd": 0.0, "Dy": 0.0}, "lowest_empty_state_shares": {"Si": 0.01, "O": 0.21, "Hf": 0.27, "Gd": 0.27, "Dy": 0.24}, "threshold_shift_V": -0.958, "largest_force_left_eV_per_angstrom": 0.083, "dopants": {"Dy": {"effective_coordination_number": 5.59, "oxygen_bond_angstrom": 2.253, "share_of_its_oxygens_on_Si": 0.17, "share_of_its_oxygens_on_Hf": 0.88}, "Gd": {"effective_coordination_number": 5.63, "oxygen_bond_angstrom": 2.287, "share_of_its_oxygens_on_Si": 0.58, "share_of_its_oxygens_on_Hf": 0.47}}, "Si_O_Si_bridges": 43, "oxygens_on_one_Si": 10, "O_O_bonds": 0}, "structure_from_the_learned_potentials": {"cell_angstrom": [10.5, 10.5, 29.0], "elements": "Si O O O O Si Si O O O Si O Si O O Si Si O Si Si O O O O O O O Si O O Si O O O O O O O Si O Si Si O O Si O Si O O O O Si O O O O Si O O O Si O O Si O O Si O O Si Si Si O O O O Hf O O Hf Hf O O O O O Hf O O O O O Hf O O O Hf O O O O O O Hf O O Hf Hf Hf O O O O O Hf O O Hf Hf Hf O O Hf O O Hf O O O O Hf Hf O O Hf O Hf O Hf Hf O Hf Hf O O Gd O O Gd O Dy Gd O O O O O O Dy Dy Dy Gd O O", "tags": "11111010010010001101010101001101001111001001101010010010000111100101101111211121121112111212112221221111212212122111111222222121212211222212222211111111111111111111", "positions_angstrom": [[7.545, 3.137, 13.81], [5.345, 0.028, 11.858], [3.716, 6.249, 10.105], [7.479, 9.039, 12.588], [7.898, 4.329, 12.76], [1.683, 9.349, 5.919], [9.145, 6.921, 9.65], [3.358, 4.165, 8.515], [4.925, 0.256, 5.676], [8.793, 8.315, 10.409], [9.61, 0.079, 6.103], [5.833, 0.377, 8.143], [3.046, 2.164, 11.461], [0.012, 7.313, 8.795], [5.95, 8.423, 5.347], [5.747, 9.278, 8.413], [8.04, 1.775, 10.0], [2.052, 3.354, 11.915], [7.364, 8.308, 6.191], [5.804, 1.589, 11.869], [2.105, 6.207, 7.762], [0.054, 4.549, 12.482], [8.967, 1.576, 5.925], [8.946, 2.471, 14.312], [4.511, 8.769, 7.468], [5.71, 8.79, 9.93], [7.072, 8.589, 7.774], [4.584, 9.181, 5.874], [9.218, 2.375, 10.902], [2.054, 0.92, 11.836], [1.116, 0.447, 8.224], [4.405, 2.335, 12.289], [8.209, 4.13, 6.615], [3.106, 8.949, 5.196], [9.125, 6.412, 13.714], [2.333, 6.036, 12.313], [7.948, 0.166, 10.333], [8.898, 8.966, 14.86], [8.014, 2.541, 6.847], [8.266, 6.064, 8.516], [7.416, 8.915, 14.212], [0.682, 6.831, 7.391], [0.907, 7.991, 6.312], [9.685, 10.317, 12.293], [4.717, 9.237, 11.112], [1.533, 2.036, 8.209], [8.522, 9.582, 11.398], [8.243, 2.182, 8.419], [1.405, 5.074, 10.064], [2.145, 10.183, 7.231], [6.48, 2.259, 6.44], [1.901, 9.951, 11.014], [10.131, 0.107, 7.661], [10.202, 5.732, 6.735], [6.762, 1.852, 13.148], [7.892, 6.78, 6.022], [8.597, 5.654, 6.966], [3.987, 2.076, 7.249], [8.492, 9.428, 5.784], [9.139, 5.92, 10.947], [1.438, 4.859, 11.671], [4.834, 5.513, 12.605], [6.515, 2.203, 10.552], [5.31, 1.259, 6.88], [0.48, 10.253, 5.225], [3.467, 2.038, 9.922], [3.064, 2.584, 8.447], [1.015, 10.358, 9.726], [4.355, 7.974, 12.052], [2.675, 5.5, 9.082], [3.853, 6.44, 11.754], [9.11, 5.405, 12.485], [3.976, 0.209, 20.171], [0.442, 7.814, 19.568], [2.047, 9.298, 21.99], [2.046, 0.047, 18.132], [5.098, 8.779, 15.988], [5.879, 8.156, 17.708], [9.046, 9.298, 21.989], [2.279, 6.394, 16.214], [1.949, 6.289, 19.62], [3.797, 8.972, 23.803], [3.668, 4.898, 15.975], [3.53, 2.287, 16.684], [0.149, 0.107, 20.098], [2.043, 1.326, 21.789], [0.104, 4.024, 17.993], [0.158, 5.322, 19.996], [2.554, 7.254, 17.954], [5.546, 4.046, 21.989], [7.292, 2.674, 19.904], [9.047, 4.05, 21.992], [0.303, 9.485, 18.391], [3.78, 5.666, 20.141], [3.796, 1.279, 23.743], [0.295, 6.531, 23.754], [3.798, 10.411, 22.272], [8.875, 5.433, 17.958], [7.297, 6.53, 23.748], [2.047, 4.05, 21.987], [7.466, 7.989, 19.878], [7.283, 0.121, 20.099], [5.642, 5.258, 17.981], [5.516, 1.384, 19.585], [0.299, 3.72, 23.802], [4.0, 2.782, 19.515], [5.546, 7.826, 23.379], [0.295, 10.413, 22.273], [7.408, 9.377, 18.456], [7.295, 3.72, 23.804], [0.166, 2.712, 19.619], [0.296, 8.974, 23.802], [9.044, 1.326, 21.792], [2.109, 4.558, 18.381], [4.038, 3.952, 17.826], [0.42, 10.017, 16.377], [0.783, 2.36, 16.923], [7.284, 4.095, 18.474], [9.086, 6.764, 19.586], [9.046, 7.826, 23.38], [9.048, 6.577, 21.795], [3.798, 6.53, 23.751], [5.546, 2.574, 23.378], [5.544, 1.325, 21.792], [0.296, 1.28, 23.745], [2.112, 0.849, 16.252], [7.294, 8.971, 23.803], [8.805, 2.848, 17.724], [5.544, 6.573, 21.795], [9.072, 8.142, 17.838], [9.046, 2.575, 23.378], [2.045, 7.827, 23.383], [5.856, 2.788, 17.732], [7.375, 5.395, 20.086], [0.297, 5.165, 22.28], [5.547, 9.296, 21.987], [3.797, 5.164, 22.278], [7.297, 1.279, 23.75], [9.035, 1.577, 19.694], [7.297, 5.162, 22.277], [2.045, 6.577, 21.798], [2.046, 2.575, 23.375], [7.298, 10.413, 22.276], [3.796, 3.721, 23.803], [3.362, 9.691, 10.371], [10.441, 1.963, 12.585], [6.571, 7.604, 14.812], [3.841, 10.347, 15.714], [5.311, 5.63, 14.647], [6.532, 3.644, 14.98], [5.467, 1.526, 15.994], [0.464, 9.288, 13.977], [0.937, 0.986, 14.464], [0.971, 7.569, 15.241], [9.028, 0.215, 18.098], [5.977, 0.255, 17.787], [6.498, 10.056, 15.023], [3.927, 7.371, 15.31], [9.484, 6.853, 15.846], [5.593, 6.789, 19.56], [2.155, 1.586, 19.664], [9.57, 1.31, 16.129], [1.46, 8.881, 12.072], [0.506, 5.334, 16.436]]}, "structure_after_r2SCAN": {"cell_angstrom": [10.5, 10.5, 29.0], "elements": "Si O O O O Si Si O O O Si O Si O O Si Si O Si Si O O O O O O O Si O O Si O O O O O O O Si O Si Si O O Si O Si O O O O Si O O O O Si O O O Si O O Si O O Si O O Si Si Si O O O O Hf O O Hf Hf O O O O O Hf O O O O O Hf O O O Hf O O O O O O Hf O O Hf Hf Hf O O O O O Hf O O Hf Hf Hf O O Hf O O Hf O O O O Hf Hf O O Hf O Hf O Hf Hf O Hf Hf O O Gd O O Gd O Dy Gd O O O O O O Dy Dy Dy Gd O O", "tags": "11111010010010001101010101001101001111001001101010010010000111100101101111211121121112111212112221221111212212122111111222222121212211222212222211111111111111111111", "positions_angstrom": [[7.673, 3.051, 13.683], [5.348, -0.012, 11.841], [3.725, 6.269, 10.07], [7.556, 9.035, 12.458], [7.93, 4.215, 12.586], [1.683, 9.349, 5.919], [9.151, 6.909, 9.62], [3.358, 4.165, 8.515], [4.925, 0.256, 5.676], [8.786, 8.306, 10.313], [9.61, 0.079, 6.103], [5.833, 0.377, 8.143], [3.11, 2.093, 11.434], [0.012, 7.313, 8.795], [5.95, 8.423, 5.347], [5.747, 9.278, 8.413], [8.038, 1.779, 9.977], [2.066, 3.264, 11.831], [7.364, 8.308, 6.191], [5.827, 1.537, 11.852], [2.105, 6.207, 7.762], [0.106, 4.533, 12.442], [8.967, 1.576, 5.925], [9.086, 2.389, 14.103], [4.511, 8.769, 7.468], [5.791, 8.757, 9.921], [7.072, 8.589, 7.774], [4.584, 9.181, 5.874], [9.222, 2.398, 10.841], [2.196, 0.79, 11.787], [1.116, 0.447, 8.224], [4.444, 2.303, 12.29], [8.209, 4.13, 6.615], [3.106, 8.949, 5.196], [9.031, 6.298, 13.625], [2.477, 5.903, 12.342], [7.972, 0.169, 10.26], [9.068, 8.909, 14.684], [8.014, 2.541, 6.847], [8.266, 6.064, 8.516], [7.578, 8.874, 14.068], [0.682, 6.831, 7.391], [0.907, 7.991, 6.312], [9.805, 10.257, 12.126], [4.772, 9.184, 11.08], [1.533, 2.036, 8.209], [8.584, 9.577, 11.282], [8.243, 2.182, 8.419], [1.423, 5.074, 10.073], [2.145, 10.183, 7.231], [6.48, 2.259, 6.44], [2.006, 9.861, 10.901], [10.131, 0.107, 7.661], [10.202, 5.732, 6.735], [6.79, 1.771, 13.134], [7.892, 6.78, 6.022], [8.597, 5.654, 6.966], [3.987, 2.076, 7.249], [8.492, 9.428, 5.784], [9.179, 5.902, 10.892], [1.505, 4.809, 11.665], [5.021, 5.466, 12.439], [6.519, 2.178, 10.545], [5.31, 1.259, 6.88], [0.48, 10.253, 5.225], [3.519, 2.009, 9.892], [3.064, 2.584, 8.447], [1.05, 10.352, 9.707], [4.395, 7.941, 12.031], [2.675, 5.5, 9.082], [3.952, 6.391, 11.71], [9.126, 5.316, 12.384], [4.209, 0.059, 19.776], [0.663, 7.632, 19.236], [2.29, 9.124, 21.579], [2.289, -0.124, 17.817], [5.248, 8.732, 15.759], [6.05, 8.048, 17.436], [9.289, 9.124, 21.578], [2.477, 6.238, 15.847], [2.163, 6.1, 19.247], [4.041, 8.798, 23.392], [3.865, 4.756, 15.697], [3.71, 2.157, 16.458], [0.396, -0.049, 19.73], [2.286, 1.152, 21.378], [0.318, 3.85, 17.668], [0.371, 5.158, 19.61], [2.687, 7.09, 17.589], [5.789, 3.873, 21.578], [7.529, 2.517, 19.538], [9.29, 3.876, 21.581], [0.566, 9.3, 18.082], [4.02, 5.476, 19.698], [4.039, 1.105, 23.332], [0.538, 6.358, 23.342], [4.041, 10.237, 21.861], [9.092, 5.276, 17.588], [7.54, 6.356, 23.337], [2.291, 3.876, 21.576], [7.705, 7.83, 19.523], [7.511, -0.032, 19.724], [5.905, 5.124, 17.56], [5.732, 1.243, 19.224], [0.542, 3.546, 23.391], [4.241, 2.651, 19.221], [5.789, 7.652, 22.968], [0.539, 10.239, 21.862], [7.626, 9.225, 18.124], [7.538, 3.546, 23.393], [0.364, 2.56, 19.295], [0.539, 8.8, 23.391], [9.287, 1.152, 21.381], [2.31, 4.339, 18.086], [4.258, 3.841, 17.557], [0.696, 9.804, 16.085], [0.983, 2.168, 16.678], [7.51, 3.922, 18.103], [9.306, 6.602, 19.228], [9.289, 7.652, 22.968], [9.291, 6.404, 21.384], [4.041, 6.356, 23.34], [5.789, 2.401, 22.967], [5.787, 1.151, 21.381], [0.539, 1.106, 23.334], [2.314, 0.726, 15.981], [7.538, 8.798, 23.392], [9.025, 2.676, 17.397], [5.787, 6.399, 21.384], [9.298, 7.978, 17.528], [9.29, 2.401, 22.967], [2.289, 7.653, 22.971], [6.039, 2.639, 17.453], [7.605, 5.232, 19.693], [0.54, 4.991, 21.868], [5.79, 9.123, 21.576], [4.04, 4.99, 21.866], [7.54, 1.105, 23.338], [9.257, 1.419, 19.328], [7.54, 4.988, 21.866], [2.288, 6.404, 21.387], [2.29, 2.401, 22.964], [7.541, 10.239, 21.864], [4.039, 3.547, 23.391], [3.461, 9.63, 10.242], [10.565, 1.909, 12.427], [6.701, 7.594, 14.637], [4.016, 10.276, 15.349], [5.578, 5.569, 14.505], [6.76, 3.575, 14.911], [5.642, 1.435, 15.687], [0.637, 9.167, 13.78], [1.06, 0.9, 14.269], [1.119, 7.354, 14.904], [9.268, 0.015, 17.779], [6.178, 0.11, 17.444], [6.696, 10.023, 14.863], [4.11, 7.291, 15.09], [9.689, 6.674, 15.656], [5.838, 6.624, 19.174], [2.382, 1.486, 19.277], [9.741, 1.084, 15.831], [1.566, 8.696, 11.845], [0.744, 5.139, 16.121]]}, "notes_on_the_results": {"known_limit": "Where our DFT code holds a lanthanide's 4f shell in the core, it uses pslibrary's PAW files with an added f projector. That projector was set by agreement with VASP, so a repeat in VASP isn't wholly independent. "}, "run_times": ["melt and quench of 2 cells with the learned potential PET-MAD, 64 runs (164 atoms): 2,118 to 5,476 s each on 4 vCPUs (AMD EPYC, Intel Xeon).", "r²SCAN relaxation in VASP, 128 runs (164 atoms): 1,031 to 5,583 s each on 16 vCPUs (AMD EPYC, Intel Xeon).", "HSE06 single point in VASP, 4 runs (164 atoms): 1,487 to 2,239 s each on 16 vCPUs (AMD EPYC)."]}